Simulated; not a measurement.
{"film": "amorphous InGaZnO₄", "defect": "one added H", "method": "Plane-wave PAW DFT in VASP 6.6.1, with the potentials In_d, Ga_d_GW, Zn, O and H, at 450 eV, in a periodic amorphous cell of about 72 metal atoms, made self-consistent at the one k-point (¼, ¼, ¼). Each run begins with a rough one in PBEsol, which in a charged cell gives a BRMIX warning, as it starts from neutral atoms. Every run is a single point at a structure that r²SCAN relaxed in our DFT code, in a cell that a learned potential had quenched. A defect's structure is a minimum from a search about one site. It needn't be the lowest there, nor its charge the stable one. The cell has one defect for about 100 O, and a uniform background cancels any charge. Its O are matched to the perfect film's by the least movement, which also names any vacant site, and a distance from the defect is from the nearest of that site and its H. r²SCAN and LAK are meta-GGAs, and HSE06 is a screened hybrid. A shift is a core electron's binding energy, as XPS sees it, less its element's mean in the perfect cell. An initial-state shift has no hole, and is that of the depth of r²SCAN's 1s level, for the metals too. A shift with the hole comes from the cost in total energy of taking an electron from one atom's O 1s, In 3d, Ga 2p or Zn 2p shell and out of the cell, while the valence electrons relax, without spin, and the atoms and the other core electrons are held. That cost less the 1s level's depth is set against its mean over eight O, or two atoms of that metal, drawn at random from the perfect cell, and the difference is added to the initial-state shift. A defect's cell is aligned with the perfect one on the levels of the half of the atoms that lie furthest from the defect. The atoms described are any hydroxyl's O, the nearest metal to any H on metal and, where electrons are trapped, the nearby metal or pair of metals whose spheres gain most s electrons in r²SCAN. Beside an H, those must also match the metals that hold the electrons in our DFT code. If that leaves no O or no metal, the most changed one is added, which is that within 4 Å whose 1s level the defect moves most, up or down. In, Ga and Zn count as bonded to O within 2.65, 2.35 and 2.5 Å, and to H within 2.45, 2.2 and 2.25, and H to O within 1.3.", "film's_making": "The film is modelled by 8 cubic, periodic and stoichiometric cells of 168 atoms, with no surface and no hydrogen of their own. A learned potential cooled each from a melt, at 10 K/ps from 1,900 to 700 K, at no pressure. r²SCAN relaxed the cells to zero pressure, though a cube keeps a shear stress of about 1 GPa, and aged them: it put a vacancy (neutral, and +2) or a proton at each O, or a hydride beside each metal atom, relaxed, undid that and relaxed again, and kept any form that was over 0.04 eV lower with no O–O or metal–metal bond. A wider search can still find lower ones. A sputtered or ALD film isn't made so, and its structure may differ.", "known_errors": "An initial-state shift can have the wrong sign beside a defect: in our first 450 or so defects, r²SCAN's hole added 0.4 to 1.0 eV at a hydroxyl, and took 0.3 to 1.0 eV from a metal with trapped electrons, 0.2 ± 0.1 from a hydride's metal and 0.1 ± 0.2 from an O beside a vacancy. Beside a charged defect that was alone, with no free carriers, the shifts would be roughly 0.2 eV higher for each positive charge and lower for each negative one, which can be 100% of them, and that isn't added. The few drawn atoms leave the zero of the shifts with a hole unsure by about 0.04 eV, or 8% of a shift of 0.5 eV. In five defects' cells, a cutoff of 600 eV or four k-points moved r²SCAN's shifts by at most 0.01 eV, or 2% of their mean size. Between gases, such shifts were within about 5% of those of PySCF with all electrons, though each metal had only two or three gases. No larger cell was tried, and no second code has repeated a film.", "lab_check": "Against hydroxyls' measured O 1s shifts in eight crystalline hydroxides and oxyhydroxides, r²SCAN's were 14% (0.16 eV) off on average, mostly too small, which passes our bar of 25%. LAK's and HSE06's were 12% off. In amorphous InGaZnO₄, ZnGa₂O₄ and ZnAl₂O₄, seven separations of O 1s from a metal's line, less the same in that metal's own oxide, were 92% (0.23 eV) off in r²SCAN, which misses that bar, though the sources themselves scatter by 0.1 to 0.3 eV. The shifts of metal–metal bonds in GaSe and InSe had the right sign and were 33% too small, but are too few for a test. No shift at a vacancy or a hydride was checked.", "series": "XPS shifts: added H atoms in amorphous InGaZnO₄", "cell": {"name": "cell 2, site 148", "atoms_with_no_defect": "In24 Ga24 Zn24 O96", "side_Å": 12.93, "film's_density_g/cm³": 5.84}, "charge": "−1", "hydrogen_is": "a hydroxyl", "atoms_within_4_Å_of_the_defect_or_described_below,_by_their_numbers_in_this_cell,_xyz_in_Å": "H 168: 0.00 0.00 0.00; O 142: -0.65 -0.71 -0.11; Zn 70: -0.03 -1.42 1.93; O 106: 0.76 0.29 2.34; Zn 56: 0.32 -2.15 -1.26; O 115: -1.46 1.68 1.26; In 5: -2.50 0.53 -0.05; O 150: 0.92 -2.63 0.62; O 148: -1.71 1.29 -1.91; O 93: 0.55 2.73 -0.86; Zn 53: 0.12 2.67 1.26; O 85: 2.75 0.09 -1.19; O 131: 0.71 -1.19 -2.93; Ga 24: -0.21 2.23 -2.60; In 21: 2.52 2.19 -0.96; Ga 34: 2.45 1.06 2.41; In 13: -1.61 -0.49 -3.20; Ga 30: 2.23 -0.10 -2.91; O 124: -3.56 -1.31 0.13; O 81: -1.59 -2.78 2.15; O 129: 1.65 1.68 -3.18; In 18: -2.80 -2.65 -1.79", "about_this_form": ["Its H is bonded as at charge +1, and metals nearby trap the two further electrons. Except in Ga-rich films with no In, such forms nearly always lie over their site's form at +1 in HSE06, even with the Fermi level at the conduction edge."], "atoms": [{"line": "O 1s of atom 142", "is": "a hydroxyl's O", "neighbours_(and_how_many_O_each_metal_has)": "Zn at 2.08 Å (4 O), In at 2.22 Å (6 O), Zn at 2.26 Å (5 O); H at 0.969 Å", "from_the_defect_Å": 0.97, "in_the_perfect_film": "Zn at 2.02 Å (4 O), In at 2.13 Å (5 O), In at 2.14 Å (6 O), In at 2.27 Å (6 O)", "moved_from_there_Å": 1.72, "initial-state_shift_in_r²SCAN_eV": 0.43, "of_which_the_change_from_the_perfect_film_eV": 0.18, "shift_with_the_hole_eV": {"r²SCAN": 1.16, "LAK": 1.27, "HSE06": 1.14}}, {"line": "In 3d of atom 18", "is": "a metal with a share of the trapped electrons", "neighbours": "O at 2.11, 2.18, 2.18 and 2.46 Å; nearest metal In at 2.84 Å", "from_the_defect_Å": 4.25, "in_the_perfect_film": "O at 2.06, 2.07, 2.13, 2.13 and 2.28 Å; nearest metal Ga at 3.11 Å", "moved_from_there_Å": 0.42, "s_electrons_gained_in_r²SCAN": 0.13, "initial-state_shift_in_r²SCAN_eV": 0.12, "of_which_the_change_from_the_perfect_film_eV": 0.08, "shift_with_the_hole_eV": {"r²SCAN": -0.44, "LAK": -0.46, "HSE06": -0.47}}, {"line": "In 3d of atom 13", "is": "a metal with a share of the trapped electrons", "neighbours": "O at 2.13, 2.15, 2.21, 2.40 and 2.43 Å; nearest metal In at 2.84 Å", "from_the_defect_Å": 3.62, "in_the_perfect_film": "O at 2.09, 2.13, 2.14, 2.23, 2.25 and 2.29 Å; nearest metal Ga at 2.98 Å", "moved_from_there_Å": 0.32, "s_electrons_gained_in_r²SCAN": 0.09, "initial-state_shift_in_r²SCAN_eV": 0.16, "of_which_the_change_from_the_perfect_film_eV": 0.15, "shift_with_the_hole_eV": {"r²SCAN": -0.33, "LAK": -0.35, "HSE06": -0.37}}], "other_atoms_within_4_Å": {"columns": "the atom (and its neighbours), its distance from the defect in Å, its initial-state shift in r²SCAN, and the change in that from the perfect film, in eV", "rows": ["Zn 70 (5 O, was 4 O) 2.40 -0.23 -0.62", "O 106 (InGaZn) 2.47 -0.82 -0.60", "Zn 56 (4 O) 2.51 0.84 0.29", "O 115 (InGaZn, was InGaZn2) 2.56 -0.74 -1.38", "In 5 (6 O) 2.56 -0.14 -0.51", "O 150 (InGaZn2) 2.85 0.15 -0.44", "O 148 (In2GaZn) 2.87 -0.02 -0.04", "O 93 (In2GaZn) 2.92 0.24 -0.07", "Zn 53 (4 O) 2.95 -0.54 -0.61", "O 85 (In2Ga) 3.00 0.13 0.31", "O 131 (In2GaZn) 3.24 0.76 0.15", "Ga 24 (5 O) 3.43 0.42 0.02", "In 21 (5 O) 3.48 0.40 0.37", "Ga 34 (5 O, was 4 O) 3.60 -0.25 -0.02", "Ga 30 (4 O) 3.67 0.29 0.23", "O 124 (In3Ga) 3.80 -0.09 -0.10", "O 81 (In2GaZn) 3.86 0.07 -0.41", "O 129 (In3Ga2) 3.95 0.51 0.06"]}, "initial-state_shifts_in_r²SCAN_of_the_cell's_95_O_other_than_a_hydroxyl's": {"mean_change_from_the_perfect_film_of_the_10_within_4_Å_eV": -0.25, "greatest_eV": {"here": 0.76, "at_the_same_sites_in_the_perfect_film": 0.64}, "number_over_+0.8_eV": {"here": 0, "at_the_same_sites_in_the_perfect_film": 0}}, "rough_addition_to_the_shifts_beside_the_defect_if_it_were_alone,_with_no_background_or_free_carriers,_as_a_point_charge_in_the_film's_calculated_static_permittivity_eV": -0.2, "mean_seconds_for_one_hole_on_16_vCPUs,_with_the_last_two_starting_from_r²SCAN's_orbitals": {"the start in PBEsol": 216, "r²SCAN": 390, "LAK": 461, "HSE06": 2631}, "run_times": ["r²SCAN ground state, with core levels and field gradients, in VASP, 2 runs (168 to 169 atoms): 645 to 1,333 s each on 16 vCPUs (AMD EPYC).", "single points with a core hole in r²SCAN, then LAK, then HSE06, in VASP, 3 runs (169 atoms): 3,470 to 4,148 s each on 16 vCPUs (AMD EPYC, Intel Xeon).", "LAK ground state, with core levels and field gradients, in VASP (169 atoms): 947 s on 16 vCPUs (AMD EPYC).", "HSE06 ground state, with core levels and field gradients, in VASP (169 atoms): 3,253 s on 16 vCPUs (Intel Xeon)."]}